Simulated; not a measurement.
{"conductor": "Rh (fcc)", "grain_boundary": "asymmetric 26.5° boundary (7 -12 4)/(-13 -6 2) (Σ19)", "series": ["Asymmetric high-angle grain boundaries in Rh (fcc)", "The asymmetric 26.5° boundary (7 -12 4)/(-13 -6 2) (Σ19) in cubic conductors"], "method_of_the_energies": "Plane-wave PAW DFT in our DFT code, at 0 K, without vibrations or spin–orbit coupling. The periodic cell has 232 atoms, and two boundaries about 16 Å apart, which an inversion makes alike. r²SCAN relaxed its atoms (to 0.015 eV/Å, on a coarser mesh, and without the program's test for saddles) and its third vector. The energies are single points on a mesh of 20 k-points in the whole zone, in a single layer along the normal, with a Gaussian smearing of 0.15 eV extrapolated to none, and with the search for lower electronic states on. Those in PBEsol and RPBE are on r²SCAN's structures, scaled evenly to each method's own bulk volume. The plane waves fade out smoothly around 450 eV in r²SCAN, 450 eV in PBEsol and 450 eV in RPBE. The boundary's energy is the excess over the perfect crystal, on the same k-points in the plane, so that much of their error cancels.", "method_of_the_resistance": "Landauer transmission at zero bias between two semi-infinite perfect crystals, from plane-wave PAW DFT in our DFT code, in r²SCAN, PBEsol and LAK (the meta-GGA of Lebeda, Aschebrock and Kümmel), all on one structure. The junction's potential comes from a slab of 345 atoms, with about 15 Å or more of each crystal, k-points that span 38 Å or more, a Gaussian smearing of 0.1 eV and no search for lower electronic states. Each crystal's potential comes from a bulk run of its own. The plane waves fade out smoothly around 450 eV in r²SCAN, 360 eV in PBEsol and 570 eV in LAK. The conductance per area, G, is averaged over the electrons' energies at 300 K, with the atoms at rest, and is summed over 50 inequivalent k-points in r²SCAN, on a fixed mesh of 16×6. With G₁ and G₂ the perfect crystals' ballistic conductances, the specific resistance is 1/G − (1/G₁ + 1/G₂)/2, a formula that takes the arriving electrons' directions to be randomised. 1 fΩ m² is 10⁻¹⁵ Ω m². The junction is one boundary of the periodic cell, cut midway to the next on each side, and not relaxed again. The program's second, refined self-consistent run was left out.", "structure_found_by": "Learned potentials only proposed the structures. 2 independent searches, and one more from their best, made 1,950 trials on the learned NEP89 and PET-MAD-XS, many with annealing, that varied the grains' slide and the boundary's number of atoms. The learned PET-MAD ranked the best. r²SCAN relaxed 5 candidates, and this is the lowest that ended soundly, as the relaxation's mesh ranked them. No larger repeat was tried, and the search kept the boundary to a layer about 10 Å thick.", "tests": "These tests began from our usual meshes, which have a single layer of k-points along the normal. We tested one randomly drawn high-angle boundary in each of nine conductors, in r²SCAN. Grains about 1.7 times as thick changed the energy by at most 3%. Outside MoSi2, they changed the resistance by 4% in Cu and by under 2% in the rest. In six, 18 Å of each crystal in place of 11, and a finer sum over k-points, each changed the resistance by under 1%. MoSi2's changed by 7% with a longer slab and by 2% with a finer sum. Searches twice as long, from other seeds, changed the energy by at most 1.9% for eight boundaries in elemental metals and eight in compounds, but two of their resistances by 5 and 9%. For one boundary each in CoAl, RhAl, IrAl, NiSi and NiSi2, 22 Å of each crystal in place of 15 changed the resistance by at most 0.4%, though a crystal's potential had strayed by up to 0.5 eV. On 15 ordered grain boundaries in 11 conductors, 25 Å of each crystal in the slab changed the resistance by at most 0.5%. As a second code, SIESTA with TBtrans repeated 21 of our smaller general boundaries and faults in PBEsol, on the same structures and by the same formula. Of those, 9 had guests, and all were drawn at random. Our DFT code's whole resistance differed from SIESTA's by a median 0.9%, and by at most 19%.", "lab_check": "This method missed its lab check. As a share of what measured polycrystals show for each boundary crossed, which is itself uncertain by up to twofold, the median resistance of three to five clean general boundaries was about 110% in Al, 30% in Cu and 30% in Ni. Against less certain measurements it was about 110% in Ag, 50% in Au and 90% in Mo. In Zn the search gave too few boundaries to compare. Earlier studies by this method missed too, as real boundaries in bulk metals resisted more than the calculated ones. These energies haven't been compared with measurements.", "geometry": {"chosen": "At random, from the boundaries with unlike planes on the two sides that fit a small periodic cell, are turned by over 15° and lie over 10° from a symmetric one, leaving out those near Σ3 to Σ11. It stands for a general boundary, but isn't a draw from a real film's.", "lower grain": {"plane": "(7 -12 4)", "along_x": "[0 -1 -3]"}, "upper grain": {"plane": "(-13 -6 2)", "along_x": "[0 -1 -3]"}, "disorientation_deg": 26.5, "that_smallest_equivalent_rotation's_axis_from_the_boundary's_normal_deg": 22, "sigma": 19, "largest_strain_of_either_grain_in_the_plane_percent": 0.0, "r²SCAN_lattice_constants_A": [3.801, 3.801, 3.801]}, "energy_J_m2": {"r²SCAN": 1.74, "PBEsol": 1.92, "RPBE": 1.56}, "resistance": {"r²SCAN": {"specific_resistance_fOhm_m2": 0.414, "conductance_per_fOhm_m2": 1.188, "perfect_crystal's_ballistic_conductance_per_fOhm_m2": {"lower grain": 2.32, "upper grain": 2.35}, "percent_of_channels_reflected": {"lower grain": 48.8, "upper grain": 49.5}, "percent_that_must_reflect_for_want_of_a_channel_at_the_same_wavevector_of_this_cell": {"lower grain": 2.0, "upper grain": 3.0}, "change_in_the_resistance_on_every_other_k_point_percent": -0.3}, "PBEsol": {"specific_resistance_fOhm_m2": 0.423, "conductance_per_fOhm_m2": 1.172, "perfect_crystal's_ballistic_conductance_per_fOhm_m2": {"lower grain": 2.31, "upper grain": 2.34}, "percent_of_channels_reflected": {"lower grain": 49.2, "upper grain": 50.0}, "percent_that_must_reflect_for_want_of_a_channel_at_the_same_wavevector_of_this_cell": {"lower grain": 2.0, "upper grain": 3.0}, "change_in_the_resistance_on_every_other_k_point_percent": 0.2}, "LAK": {"specific_resistance_fOhm_m2": 0.401, "conductance_per_fOhm_m2": 1.211, "perfect_crystal's_ballistic_conductance_per_fOhm_m2": {"lower grain": 2.34, "upper grain": 2.37}, "percent_of_channels_reflected": {"lower grain": 48.2, "upper grain": 49.0}, "percent_that_must_reflect_for_want_of_a_channel_at_the_same_wavevector_of_this_cell": {"lower grain": 2.0, "upper grain": 4.0}, "change_in_the_resistance_on_every_other_k_point_percent": -0.2}}, "its_range_across_methods_as_percent_of_their_mean": 5.4, "resistivity_that_one_such_boundary_across_a_line_every_10_nm_would_add_uOhm_cm": {"r²SCAN": 4.14, "PBEsol": 4.23, "LAK": 4.01}, "resistance_over_that_of_a_wall_that_scatters_every_electron_at_random": {"r²SCAN": 0.97, "PBEsol": 0.98, "LAK": 0.94}, "copper_by_the_same_methods": {"of": "the same boundary", "specific_resistance_fOhm_m2": {"r²SCAN": 0.187, "PBEsol": 0.186, "LAK": 0.19}, "this_one's_over_that": {"r²SCAN": 2.2, "PBEsol": 2.3, "LAK": 2.1}}, "another_form_of_this_boundary": {"about": "In r²SCAN, the next form, as the relaxation's mesh ranked them.", "energy_J_m2": 1.74, "specific_resistance_fOhm_m2": 0.411}, "the_boundary": {"about": "In r²SCAN, against the perfect crystal with as many atoms. An atom is disturbed if its dozen or so nearest neighbours lie, as a root mean square, over 0.27 Å from their places on either side.", "repeat's_area_A2": 104.4, "excess_volume_A3_per_A2": 0.36, "disturbed_atoms_per_nm2": 38.3, "thickness_of_their_layer_A": 6.4, "change_in_pairs_within_3.24_A_per_nm2": {"Rh–Rh": -25.9}, "shortest_distances_A": {"Rh–Rh": {"here": 2.41, "in_the_bulk": 2.69}}, "roomiest_hole's_distance_to_its_atoms_A": {"here": 2.16, "in_the_bulk": 1.9}}, "structure": {"repeat_in_the_plane_A": [[6.0093, 0.0, 0.0], [1.2019, 17.3751, 0.0]], "lower_crystal": {"fills_the_heights_below_A": -0.066, "vectors_A": [[-6.0093, 0.0, 0.0], [-1.2019, -17.3751, 0.0], [3.0047, 6.4429, 0.1314]], "atoms_A": [["Rh", 0.0, 0.0, 0.0]]}, "atoms_between_A": [["Rh", 0.0, 0.0, 0.0], ["Rh", 3.028, 6.438, 0.101], ["Rh", 6.007, 12.897, 0.321], ["Rh", 1.788, 1.93, 0.337], ["Rh", 4.814, 8.4, 0.506], ["Rh", 3.601, 3.892, 0.725], ["Rh", 1.802, 14.847, 0.754], ["Rh", 6.592, 10.342, 0.907], ["Rh", 3.6, 16.79, 1.094], ["Rh", 5.42, 5.856, 1.161], ["Rh", 2.386, 12.309, 1.353], ["Rh", 4.189, 1.36, 1.39], ["Rh", 1.211, 7.8, 1.587], ["Rh", 5.991, 3.313, 1.732], ["Rh", 4.214, 14.275, 1.759], ["Rh", 2.999, 9.749, 1.973], ["Rh", 1.824, 5.293, 2.16], ["Rh", 6.012, 16.215, 2.164], ["Rh", 4.809, 11.734, 2.39], ["Rh", 0.583, 0.766, 2.458], ["Rh", 3.641, 7.241, 2.611], ["Rh", 2.398, 2.728, 2.807], ["Rh", 6.594, 13.684, 2.87], ["Rh", 5.402, 9.167, 3.01], ["Rh", 4.212, 4.705, 3.242], ["Rh", 2.385, 15.645, 3.274], ["Rh", 1.18, 11.103, 3.377], ["Rh", 3.01, 0.197, 3.572], ["Rh", 5.99, 6.648, 3.746], ["Rh", 3.02, 13.12, 3.821], ["Rh", 4.79, 2.123, 3.822], ["Rh", 1.806, 8.598, 4.111], ["Rh", 0.607, 4.123, 4.113], ["Rh", 4.817, 15.066, 4.315], ["Rh", 3.595, 10.555, 4.395], ["Rh", 2.484, 6.104, 4.664], ["Rh", 6.575, 17.01, 4.758], ["Rh", 1.17, 1.57, 4.864], ["Rh", 5.352, 12.538, 5.016], ["Rh", 4.186, 8.008, 5.234], ["Rh", 2.901, 3.591, 5.318], ["Rh", 6.016, 9.915, 5.447], ["Rh", 1.132, 14.523, 5.491], ["Rh", 1.808, 11.924, 5.717], ["Rh", 3.006, 16.471, 5.746], ["Rh", 3.569, 1.093, 6.035], ["Rh", 5.373, 3.134, 6.06], ["Rh", 0.697, 7.523, 6.264], ["Rh", 3.531, 13.967, 6.32], ["Rh", 1.043, 5.073, 6.451], ["Rh", 4.357, 5.628, 6.599], ["Rh", 3.594, 10.222, 6.878], ["Rh", 5.381, 15.914, 7.121], ["Rh", 1.279, 2.122, 7.283], ["Rh", 5.976, 11.413, 7.437], ["Rh", 2.975, 7.729, 7.625], ["Rh", 3.56, 3.145, 7.8], ["Rh", 1.793, 16.995, 7.91], ["Rh", 2.423, 12.335, 8.048], ["Rh", 5.443, 8.834, 8.138], ["Rh", 5.943, 4.153, 8.387], ["Rh", 4.819, 13.466, 8.414], ["Rh", 3.023, 0.628, 8.538], ["Rh", 2.398, 5.337, 8.622], ["Rh", 1.215, 14.548, 8.677], ["Rh", 1.789, 9.887, 8.735], ["Rh", 5.398, 1.715, 9.069], ["Rh", 4.801, 6.411, 9.12], ["Rh", 3.605, 15.614, 9.309], ["Rh", 4.206, 11.006, 9.341], ["Rh", 1.188, 7.468, 9.623], ["Rh", 1.792, 2.86, 9.702], ["Rh", 6.594, 12.111, 9.863], ["Rh", 6.028, 16.658, 9.877], ["Rh", 3.599, 8.547, 10.154], ["Rh", 4.149, 3.954, 10.192], ["Rh", 3.001, 13.209, 10.381], ["Rh", 1.179, 0.381, 10.461], ["Rh", 0.594, 5.062, 10.675], ["Rh", 5.991, 9.623, 10.701], ["Rh", 5.405, 14.269, 10.845], ["Rh", 3.59, 1.462, 11.026], ["Rh", 2.999, 6.121, 11.136], ["Rh", 2.381, 10.71, 11.268], ["Rh", 1.802, 15.326, 11.343], ["Rh", 5.979, 2.564, 11.578], ["Rh", 5.401, 7.197, 11.639], ["Rh", 4.8, 11.805, 11.805], ["Rh", 4.206, 16.397, 11.89], ["Rh", 2.388, 3.652, 12.133], ["Rh", 1.8, 8.26, 12.154], ["Rh", 1.206, 12.893, 12.331], ["Rh", 5.403, 0.091, 12.425], ["Rh", 4.796, 4.743, 12.622], ["Rh", 4.198, 9.339, 12.686], ["Rh", 3.611, 13.968, 12.85], ["Rh", 1.783, 1.184, 12.985], ["Rh", 1.202, 5.824, 13.121], ["Rh", 6.593, 10.426, 13.219], ["Rh", 6.007, 15.035, 13.359], ["Rh", 4.185, 2.266, 13.525], ["Rh", 3.602, 6.895, 13.636], ["Rh", 2.992, 11.504, 13.756], ["Rh", 2.393, 16.109, 13.879], ["Rh", 0.575, 3.355, 14.051], ["Rh", 6.003, 7.974, 14.14], ["Rh", 5.402, 12.591, 14.3], ["Rh", 4.796, 17.185, 14.401], ["Rh", 2.99, 4.44, 14.587], ["Rh", 2.395, 9.05, 14.653], ["Rh", 1.797, 13.67, 14.824], ["Rh", 5.993, 0.896, 14.942], ["Rh", 5.398, 5.521, 15.095], ["Rh", 4.799, 10.133, 15.187], ["Rh", 4.196, 14.747, 15.345], ["Rh", 2.387, 1.98, 15.484], ["Rh", 1.791, 6.598, 15.605]], "upper_crystal": {"fills_the_heights_above_A": 15.671, "vectors_A": [[6.0093, 0.0, 0.0], [1.2019, 17.3751, 0.0], [-0.6009, 4.614, 0.1314]], "atoms_A": [["Rh", 1.791, 6.598, 15.605]]}}, "run_times": ["r²SCAN relaxation of the bulk, in our DFT code (1 atoms): 8 s on 16 vCPUs (AMD EPYC).", "search for the boundary's low forms, on the learned potentials NEP89, PET-MAD-XS and PET-MAD, 3 runs: 1,957 to 2,036 s each on 32 vCPUs (AMD EPYC, Intel Xeon).", "r²SCAN relaxation of a form of the boundary, in our DFT code, 5 runs (225 to 234 atoms): 266 to 531 s each on 16 vCPUs (AMD EPYC, Intel Xeon 6975P-C).", "r²SCAN single points of the grains' perfect crystals, in our DFT code, 2 runs (1 atoms): 9 to 47 s each on 16 vCPUs (Intel Xeon 6975P-C).", "r²SCAN single point of the bicrystal, in our DFT code, 2 runs (232 to 234 atoms): 4,259 to 5,284 s each on 32 vCPUs (Intel Xeon).", "PBEsol relaxation of the bulk, in our DFT code (1 atoms): 6 s on 16 vCPUs (AMD EPYC).", "PBEsol single point of the bicrystal, in our DFT code (232 atoms): 699 s on 32 vCPUs (AMD EPYC).", "PBEsol single points of the grains' perfect crystals, in our DFT code (1 atoms): 26 s on 16 vCPUs (AMD EPYC).", "RPBE relaxation of the bulk, in our DFT code (1 atoms): 6 s on 16 vCPUs (AMD EPYC).", "RPBE single point of the bicrystal, in our DFT code (232 atoms): 2,541 s on 32 vCPUs (Intel Xeon).", "RPBE single points of the grains' perfect crystals, in our DFT code (1 atoms): 32 s on 16 vCPUs (Intel Xeon).", "r²SCAN transmission in our DFT code, 2 runs (345 to 346 atoms): 319 to 353 s each on one H100.", "PBEsol transmission in our DFT code (345 atoms): 273 s on one H100.", "LAK transmission in our DFT code (345 atoms): 451 s on one H100."]}